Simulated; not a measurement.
{"material": "WSi₂N₄ on Mo₀.₇₅W₀.₂₅Te₂", "family": "stacked monolayers of unlike semiconductors", "design": {"first": "Mo0.75W0.25Te2", "second": "WSi2N4"}, "what": "The band offsets of one monolayer on another. The barrier for an electron is the second sheet's conduction edge less the first's, and for a hole the first's valence edge less the second's. Where a sheet's two faces are of different elements, the one named last faces the other sheet. A polar sheet's free structure may be given either way up. No sheet's stability was tested. Structures are Cartesian, in Å.", "method": "Each free sheet is relaxed in r²SCAN+rVV10 within its structure type, after a rough relaxation in PBEsol. Its band edges against the vacuum are HSE06's, with r²SCAN's shift by spin–orbit coupling. A slightly strained common cell, relaxed in r²SCAN+rVV10, adds the dipole that joining makes. It stands for a twisted or incommensurate stack, on which the spacing and binding depend. The sheets' mixing of states and screening of each other are left out, as are excitons, and an alloy is one ordered cell. All is in VASP, without spin polarisation.", "check_against_measurements": {"summary": "No barrier for electrons was scored against a measurement in this family. Five between dichalcogenides of Mo, W or Pt were missed by 0.07 eV on average (Baranowski 2017, Li 2021, Catanzaro 2023, Zhao 2024, Zhang 2025). The one that was found for another sheet, from MoS₂ into BN, is converted from two measurements for holes that disagree (Xing 2020, Huberich 2026), and the calculation is 1.3 eV under their mean. The barrier for holes failed its check, mostly through doubtful measurements that it missed by up to 2.8 eV, as from WSe₂ into SnS₂ (Zribi 2019). It was 0.4 to 0.5 eV too small into BN from three dichalcogenides (Ulstrup 2019, Sushko 2020, Magorrian 2022), and 0.4 too large from MoSe₂ into PbI₂ (Xiao 2020). From WS₂ into GaS it is 0.97 eV, against 0.58 for stoichiometric GaS and 0.92 for a sulphur-poor film (Lu 2021). The least change below is a guess from those misses. No binding energy was checked.", "properties": {"barrier for electrons": {"bar": "unchecked", "least_change_taken_as_resolved": "0.6 eV"}}, "failed": {"barrier for holes": "an error in a change of 1.12 eV, against a bar of 0.35 and 1.07 for predicting no change, mostly through three doubtful measurements among nine"}}, "warnings": ["The telluride alloy is in its prismatic form. Grown crystals with over about 8% of W are distorted semimetals instead (Rhodes et al., arXiv:1610.02480)."], "first": {"name": "Mo0.75W0.25Te2", "formula": "Mo3WTe8", "structure_type": "trigonal prisms, with the metals ordered in a 2×2 cell", "edges_against_the_facing_vacuum_eV": {"r2SCAN": {"valence": -4.986, "conduction": -3.826}, "HSE06": {"valence": -5.167, "conduction": -3.675}, "HSE06_with_spin_orbit_shift": {"valence": -5.002, "conduction": -3.675}}, "edges_in_this_cell's_zone": ["K", "K"], "gap_eV": 1.328, "least_direct_gap_eV": 1.328, "vacuum_rise_from_far_to_facing_side_eV": 0.0, "before_relaxing": {"symbols": ["Te", "Mo", "Te", "Te", "Mo", "Te", "Te", "Mo", "Te", "Te", "W", "Te"], "cell": [[7.1788, 0.0, 0.0], [-3.5894, 6.217023, 0.0], [0.0, 0.0, 17.58497]], "positions": [[0.0, 2.072341, 7.0], [0.0, 0.0, 8.792485], [0.0, 2.072341, 10.58497], [-1.7947, 5.180853, 7.0], [-1.7947, 3.108512, 8.792485], [-1.7947, 5.180853, 10.58497], [3.5894, 2.072341, 7.0], [3.5894, 0.0, 8.792485], [3.5894, 2.072341, 10.58497], [1.7947, 5.180853, 7.0], [1.7947, 3.108512, 8.792485], [1.7947, 5.180853, 10.58497]]}, "relaxed": {"symbols": ["Te", "Mo", "Te", "Te", "Mo", "Te", "Te", "Mo", "Te", "Te", "W", "Te"], "cell": [[7.085791, 0.0, 0.0], [-3.542896, 6.136475, 0.0], [0.0, 0.0, 17.594649]], "positions": [[-0.000804, 2.045028, 7.001864], [-3.540286, 6.134969, 8.797324], [-0.000804, 2.045028, 10.592785], [-1.771448, 5.113729, 7.0], [-1.771448, 3.071251, 8.797324], [-1.771448, 5.113729, 10.594649], [3.543699, 2.045028, 7.001864], [-0.00261, 6.134969, 8.797324], [3.543699, 2.045028, 10.592785], [1.771448, 5.114657, 7.001864], [1.771448, 3.068238, 8.797324], [1.771448, 5.114657, 10.592785]]}}, "second": {"name": "WSi2N4", "formula": "WSi2N4", "structure_type": "seven planes, like MoSi₂N₄", "edges_against_the_facing_vacuum_eV": {"r2SCAN": {"valence": -5.199, "conduction": -2.913}, "HSE06": {"valence": -5.583, "conduction": -2.824}, "HSE06_with_spin_orbit_shift": {"valence": -5.598, "conduction": -2.868}}, "edges_in_this_cell's_zone": ["Γ", "K"], "gap_eV": 2.73, "least_direct_gap_eV": 2.76, "vacuum_rise_from_far_to_facing_side_eV": 0.0, "before_relaxing": {"symbols": ["N", "Si", "N", "W", "N", "Si", "N"], "cell": [[2.9484, 0.0, 0.0], [-1.4742, 2.553389, 0.0], [0.0, 0.0, 21.318539]], "positions": [[1.4742, 0.85113, 7.0], [0.0, 1.70226, 7.643982], [0.0, 1.70226, 9.463982], [0.0, 0.0, 10.659269], [0.0, 1.70226, 11.854557], [0.0, 1.70226, 13.674557], [1.4742, 0.85113, 14.318539]]}, "relaxed": {"symbols": ["N", "Si", "N", "W", "N", "Si", "N"], "cell": [[2.895136, 0.0, 0.0], [-1.447568, 2.507261, 0.0], [0.0, 0.0, 20.969224]], "positions": [[1.447568, 0.835754, 7.0], [0.0, 1.671507, 7.492922], [0.0, 1.671507, 9.227917], [0.0, -0.0, 10.484612], [0.0, 1.671507, 11.741307], [0.0, 1.671507, 13.476302], [1.447568, 0.835754, 13.969224]]}}, "alignment": "type I, with both carriers lowest in Mo₀.₇₅W₀.₂₅Te₂", "barriers_from_first_into_second_eV": {"electron": 0.65, "hole": 0.753}, "stack": {"principal_strains": [[0.0142, 0.0142], [-0.0136, -0.0136]], "spacing_A": 3.611, "rigid_binding_meV_per_A2": 18.49, "rise_of_second_sheet_by_the_dipole_eV": -0.157, "before_relaxing": {"symbols": ["Te", "Mo", "Te", "Te", "Mo", "Te", "Te", "Mo", "Te", "Te", "W", "Te", "Te", "Mo", "Te", "Te", "Mo", "Te", "Te", "Mo", "Te", "Te", "W", "Te", "Te", "Mo", "Te", "Te", "Mo", "Te", "Te", "Mo", "Te", "Te", "W", "Te", "N", "Si", "N", "W", "N", "Si", "N", "N", "Si", "N", "W", "N", "Si", "N", "N", "Si", "N", "W", "N", "Si", "N", "N", "Si", "N", "W", "N", "Si", "N", "N", "Si", "N", "W", "N", "Si", "N", "N", "Si", "N", "W", "N", "Si", "N", "N", "Si", "N", "W", "N", "Si", "N", "N", "Si", "N", "W", "N", "Si", "N", "N", "Si", "N", "W", "N", "Si", "N", "N", "Si", "N", "W", "N", "Si", "N", "N", "Si", "N", "W", "N", "Si", "N", "N", "Si", "N", "W", "N", "Si", "N", "N", "Si", "N", "W", "N", "Si", "N", "N", "Si", "N", "W", "N", "Si", "N", "N", "Si", "N", "W", "N", "Si", "N", "N", "Si", "N", "W", "N", "Si", "N", "N", "Si", "N", "W", "N", "Si", "N", "N", "Si", "N", "W", "N", "Si", "N", "N", "Si", "N", "W", "N", "Si", "N"], "cell": [[12.447484, 0.0, 0.0], [-6.223742, 10.779837, 0.0], [0.0, 0.0, 27.848873]], "positions": [[2.07411, 7.187373, 7.001864], [6.222214, 10.77719, 8.797324], [2.07411, 7.187373, 10.592785], [5.186451, 8.983198, 7.0], [3.114927, 8.983198, 8.797324], [5.186451, 8.983198, 10.594649], [2.07411, 3.592464, 7.001864], [6.222214, 7.189205, 8.797324], [2.07411, 3.592464, 10.592785], [5.187393, 5.389918, 7.001864], [3.111871, 5.389918, 8.797324], [5.187393, 5.389918, 10.592785], [2.07411, 0.000815, 7.001864], [6.222215, 3.590632, 8.797324], [2.07411, 0.000815, 10.592785], [5.186452, 1.796639, 7.0], [3.114927, 1.79664, 8.797324], [5.186452, 1.796639, 10.594649], [8.297852, 7.185743, 7.001864], [6.222215, 0.002647, 8.797324], [8.297852, 7.185743, 10.592785], [-1.03635, 8.983197, 7.001864], [-3.111871, 8.983197, 8.797324], [-1.03635, 8.983197, 10.592785], [8.297852, 3.594094, 7.001864], [-0.001528, 7.183911, 8.797324], [8.297852, 3.594094, 10.592785], [-1.037291, 5.389918, 7.0], [-3.108815, 5.389919, 8.797324], [-1.037291, 5.389918, 10.594649], [2.07411, 10.779022, 7.001864], [-0.001528, 3.595926, 8.797324], [2.07411, 10.779022, 10.592785], [-1.036349, 1.796639, 7.001864], [9.335614, 1.796639, 8.797324], [-1.036349, 1.796639, 10.592785], [8.826699, 2.061199, 20.848873], [9.481831, 0.54824, 20.355951], [9.481831, 0.54824, 18.620956], [10.464527, 1.87208, 17.364261], [9.481831, 0.54824, 16.107566], [9.481831, 0.54824, 14.372571], [8.826699, 2.061199, 13.879649], [6.861307, 6.600078, 20.848873], [7.516438, 5.087119, 20.355951], [7.516438, 5.087119, 18.620956], [8.499134, 6.410958, 17.364261], [7.516438, 5.087119, 16.107566], [7.516438, 5.087119, 14.372571], [6.861307, 6.600078, 13.879649], [6.533742, 3.763279, 20.848873], [7.188873, 2.25032, 20.355951], [7.188873, 2.25032, 18.620956], [8.171569, 3.574159, 17.364261], [7.188873, 2.25032, 16.107566], [7.188873, 2.25032, 14.372571], [6.533742, 3.763279, 13.879649], [6.206176, 0.92648, 20.848873], [0.637565, 10.193358, 20.355951], [0.637565, 10.193358, 18.620956], [7.844004, 0.73736, 17.364261], [0.637565, 10.193358, 16.107566], [0.637565, 10.193358, 14.372571], [6.206176, 0.92648, 13.879649], [4.568349, 8.302158, 20.848873], [5.223481, 6.789199, 20.355951], [5.223481, 6.789199, 18.620956], [6.206177, 8.113038, 17.364261], [5.223481, 6.789199, 16.107566], [5.223481, 6.789199, 14.372571], [4.568349, 8.302158, 13.879649], [4.240784, 5.465358, 20.848873], [4.895915, 3.952399, 20.355951], [4.895915, 3.952399, 18.620956], [5.878611, 5.276239, 17.364261], [4.895915, 3.952399, 16.107566], [4.895915, 3.952399, 14.372571], [4.240784, 5.465358, 13.879649], [3.913219, 2.628559, 20.848873], [4.56835, 1.1156, 20.355951], [4.56835, 1.1156, 18.620956], [5.551046, 2.439439, 17.364261], [4.56835, 1.1156, 16.107566], [4.56835, 1.1156, 14.372571], [3.913219, 2.628559, 13.879649], [2.275392, 10.004237, 20.848873], [2.930523, 8.491278, 20.355951], [2.930523, 8.491278, 18.620956], [3.913219, 9.815118, 17.364261], [2.930523, 8.491278, 16.107566], [2.930523, 8.491278, 14.372571], [2.275392, 10.004237, 13.879649], [1.947827, 7.167438, 20.848873], [2.602958, 5.654479, 20.355951], [2.602958, 5.654479, 18.620956], [3.585654, 6.978318, 17.364261], [2.602958, 5.654479, 16.107566], [2.602958, 5.654479, 14.372571], [1.947827, 7.167438, 13.879649], [1.620261, 4.330639, 20.848873], [2.275392, 2.81768, 20.355951], [2.275392, 2.81768, 18.620956], [3.258088, 4.141519, 17.364261], [2.275392, 2.81768, 16.107566], [2.275392, 2.81768, 14.372571], [1.620261, 4.330639, 13.879649], [1.292696, 1.493839, 20.848873], [-4.275915, 10.760718, 20.355951], [-4.275915, 10.760718, 18.620956], [2.930523, 1.30472, 17.364261], [-4.275915, 10.760718, 16.107566], [-4.275915, 10.760718, 14.372571], [1.292696, 1.493839, 13.879649], [-0.345131, 8.869518, 20.848873], [0.31, 7.356558, 20.355951], [0.31, 7.356558, 18.620956], [1.292696, 8.680398, 17.364261], [0.31, 7.356558, 16.107566], [0.31, 7.356558, 14.372571], [-0.345131, 8.869518, 13.879649], [-0.672696, 6.032718, 20.848873], [-0.017565, 4.519759, 20.355951], [-0.017565, 4.519759, 18.620956], [0.965131, 5.843599, 17.364261], [-0.017565, 4.519759, 16.107566], [-0.017565, 4.519759, 14.372571], [-0.672696, 6.032718, 13.879649], [-1.000262, 3.195919, 20.848873], [-0.345131, 1.68296, 20.355951], [-0.345131, 1.68296, 18.620956], [0.637565, 3.006799, 17.364261], [-0.345131, 1.68296, 16.107566], [-0.345131, 1.68296, 14.372571], [-1.000262, 3.195919, 13.879649], [11.119657, 0.35912, 20.848873], [5.551046, 9.625998, 20.355951], [5.551046, 9.625998, 18.620956], [0.31, 0.17, 17.364261], [5.551046, 9.625998, 16.107566], [5.551046, 9.625998, 14.372571], [11.119657, 0.35912, 13.879649], [-2.638089, 10.571597, 20.848873], [-1.982958, 9.058638, 20.355951], [-1.982958, 9.058638, 18.620956], [-1.000262, 10.382477, 17.364261], [-1.982958, 9.058638, 16.107566], [-1.982958, 9.058638, 14.372571], [-2.638089, 10.571597, 13.879649], [-2.965654, 7.734798, 20.848873], [-2.310523, 6.221839, 20.355951], [-2.310523, 6.221839, 18.620956], [-1.327827, 7.545678, 17.364261], [-2.310523, 6.221839, 16.107566], [-2.310523, 6.221839, 14.372571], [-2.965654, 7.734798, 13.879649], [9.154265, 4.897999, 20.848873], [9.809396, 3.385039, 20.355951], [9.809396, 3.385039, 18.620956], [-1.655392, 4.708879, 17.364261], [9.809396, 3.385039, 16.107566], [9.809396, 3.385039, 14.372571], [9.154265, 4.897999, 13.879649], [7.188872, 9.436877, 20.848873], [7.844004, 7.923918, 20.355951], [7.844004, 7.923918, 18.620956], [-3.620785, 9.247758, 17.364261], [7.844004, 7.923918, 16.107566], [7.844004, 7.923918, 14.372571], [7.188872, 9.436877, 13.879649]]}, "relaxed": {"symbols": ["Te", "Mo", "Te", "Te", "Mo", "Te", "Te", "Mo", "Te", "Te", "W", "Te", "Te", "Mo", "Te", "Te", "Mo", "Te", "Te", "Mo", "Te", "Te", "W", "Te", "Te", "Mo", "Te", "Te", "Mo", "Te", "Te", "Mo", "Te", "Te", "W", "Te", "N", "Si", "N", "W", "N", "Si", "N", "N", "Si", "N", "W", "N", "Si", "N", "N", "Si", "N", "W", "N", "Si", "N", "N", "Si", "N", "W", "N", "Si", "N", "N", "Si", "N", "W", "N", "Si", "N", "N", "Si", "N", "W", "N", "Si", "N", "N", "Si", "N", "W", "N", "Si", "N", "N", "Si", "N", "W", "N", "Si", "N", "N", "Si", "N", "W", "N", "Si", "N", "N", "Si", "N", "W", "N", "Si", "N", "N", "Si", "N", "W", "N", "Si", "N", "N", "Si", "N", "W", "N", "Si", "N", "N", "Si", "N", "W", "N", "Si", "N", "N", "Si", "N", "W", "N", "Si", "N", "N", "Si", "N", "W", "N", "Si", "N", "N", "Si", "N", "W", "N", "Si", "N", "N", "Si", "N", "W", "N", "Si", "N", "N", "Si", "N", "W", "N", "Si", "N", "N", "Si", "N", "W", "N", "Si", "N"], "cell": [[12.447484, 0.0, 0.0], [-6.223742, 10.779837, 0.0], [0.0, 0.0, 28.177079]], "positions": [[2.074816, 7.186231, 7.003708], [6.222136, 10.777271, 8.779187], [2.075599, 7.187003, 10.554379], [5.186515, 8.983672, 7.000212], [3.116594, 8.984755, 8.77985], [5.189153, 8.986498, 10.559607], [2.07509, 3.593534, 7.003243], [6.222106, 7.190331, 8.779342], [2.076672, 3.589045, 10.556864], [5.186186, 5.389848, 7.00327], [3.113107, 5.388986, 8.781362], [5.190643, 5.389264, 10.557587], [2.074183, 0.000175, 7.002309], [6.222445, 3.589288, 8.779235], [-4.149866, 10.779736, 10.558049], [5.186797, 1.796288, 7.0], [3.116601, 1.795638, 8.779026], [5.186063, 1.79689, 10.560992], [8.297993, 7.185894, 7.002545], [6.221089, 0.004221, 8.779712], [8.296707, 7.186277, 10.558121], [-1.037139, 8.983183, 7.002996], [-3.113486, 8.982899, 8.778777], [-1.041846, 8.983828, 10.555936], [8.298255, 3.593787, 7.002485], [-0.003198, 7.182514, 8.780029], [8.29784, 3.593173, 10.559142], [-1.037675, 5.389778, 7.000459], [-3.109117, 5.389339, 8.779542], [-1.039591, 5.386333, 10.559041], [2.074127, 10.779878, 7.002922], [-0.001838, 3.595806, 8.779431], [8.29769, 0.004236, 10.556588], [-1.036861, 1.796675, 7.002509], [9.335734, 1.79797, 8.778719], [-1.036743, 1.796632, 10.558005], [8.826482, 2.061307, 21.176455], [9.481847, 0.548468, 20.669353], [9.482312, 0.548534, 18.938655], [10.464538, 1.872164, 17.670673], [9.481986, 0.548273, 16.404676], [9.482142, 0.547231, 14.674311], [8.827715, 2.060053, 14.16541], [6.861131, 6.600216, 21.175664], [7.516848, 5.087327, 20.668918], [7.516754, 5.086924, 18.938366], [8.498989, 6.411056, 17.671363], [7.51709, 5.086974, 16.403322], [7.516124, 5.087245, 14.672153], [6.85877, 6.599903, 14.166425], [6.533815, 3.763707, 21.17645], [7.18867, 2.250967, 20.668821], [7.188767, 2.250451, 18.938369], [8.171698, 3.574024, 17.670905], [7.18902, 2.250766, 16.40374], [7.189518, 2.250682, 14.673127], [6.532729, 3.763225, 14.1645], [6.206257, 0.926595, 21.175612], [0.637657, 10.193247, 20.669698], [0.637718, 10.19371, 18.939494], [7.844115, 0.737651, 17.671949], [0.63791, 10.193725, 16.407341], [0.638794, 10.193172, 14.678178], [6.208556, 0.924962, 14.168397], [4.568497, 8.302179, 21.176516], [5.2232, 6.789016, 20.669088], [5.223982, 6.788972, 18.938834], [6.206422, 8.112804, 17.671387], [5.223223, 6.788447, 16.405841], [5.221284, 6.787858, 14.67605], [4.566, 8.299816, 14.172037], [4.240434, 5.465523, 21.176605], [4.895741, 3.95242, 20.6698], [4.896004, 3.952209, 18.938949], [5.879046, 5.275792, 17.671379], [4.89629, 3.952198, 16.404362], [4.894843, 3.952419, 14.674186], [4.236878, 5.465142, 14.17156], [3.913373, 2.62823, 21.176439], [4.568088, 1.11517, 20.669005], [4.568174, 1.116034, 18.938423], [5.550996, 2.439569, 17.670997], [4.568442, 1.115455, 16.403707], [4.569109, 1.115553, 14.672697], [3.912163, 2.628914, 14.166752], [2.275631, 10.004304, 21.176351], [2.930753, 8.491327, 20.669308], [2.931144, 8.491246, 18.939407], [3.913764, 9.815285, 17.671722], [2.930751, 8.490879, 16.408259], [2.930226, 8.490427, 14.679278], [2.275951, 10.001581, 14.173088], [1.947891, 7.16751, 21.177079], [2.602541, 5.654716, 20.66953], [2.60319, 5.65397, 18.939355], [3.585866, 6.978157, 17.672983], [2.602472, 5.654668, 16.408057], [2.601017, 5.654731, 14.679177], [1.946974, 7.16758, 14.178127], [1.620247, 4.330268, 21.175974], [2.275833, 2.81714, 20.668874], [2.275373, 2.817599, 18.938254], [3.258196, 4.141295, 17.67153], [2.275325, 2.817539, 16.404259], [2.274558, 2.818091, 14.673721], [1.618217, 4.332641, 14.17278], [1.292664, 1.493705, 21.176405], [-4.275989, 10.760679, 20.668605], [-4.275776, 10.761065, 18.937943], [2.930534, 1.304694, 17.670574], [-4.275575, 10.761117, 16.401929], [-4.275843, 10.760374, 14.669527], [1.29177, 1.494846, 14.164869], [-0.345112, 8.869586, 21.176855], [0.310447, 7.356883, 20.669676], [0.309597, 7.356437, 18.939733], [1.292935, 8.680564, 17.673637], [0.310513, 7.356924, 16.409282], [0.311003, 7.357766, 14.681093], [-0.342172, 8.869543, 14.174875], [-0.672459, 6.032791, 21.176628], [-0.017497, 4.519679, 20.669775], [-0.017994, 4.519294, 18.939267], [0.964897, 5.843306, 17.673414], [-0.01803, 4.519964, 16.406681], [-0.018076, 4.521542, 14.677373], [-0.670921, 6.035923, 14.1745], [-1.000543, 3.195832, 21.175802], [-0.345129, 1.683032, 20.668897], [-0.345019, 1.682767, 18.938198], [0.637529, 3.006779, 17.671408], [-0.345299, 1.683199, 16.40321], [-0.34586, 1.683491, 14.672228], [-0.999692, 3.198783, 14.167216], [11.119725, 0.359238, 21.17642], [5.550968, 9.626051, 20.669019], [5.551497, 9.62615, 18.938491], [0.310274, 0.170122, 17.670338], [5.551448, 9.625534, 16.403986], [5.55072, 9.624342, 14.673253], [11.119462, 0.35753, 14.166799], [-2.63817, 10.571392, 21.176589], [-1.983064, 9.058597, 20.669351], [-1.983084, 9.058831, 18.938903], [-1.000263, 10.382824, 17.672101], [-1.982811, 9.059106, 16.405294], [-1.981807, 9.058998, 14.675174], [-2.636153, 10.571315, 14.165938], [-2.965538, 7.73446, 21.176553], [-2.310216, 6.22135, 20.669067], [-2.310638, 6.221958, 18.938746], [-1.32788, 7.54586, 17.67208], [-2.310797, 6.221777, 16.405498], [-2.309666, 6.222322, 14.675664], [-2.963795, 7.735425, 14.168447], [9.154446, 4.898141, 21.176538], [9.80898, 3.385073, 20.668704], [9.80902, 3.384835, 18.938268], [-1.655876, 4.708666, 17.671685], [9.808681, 3.385186, 16.4033], [9.809658, 3.385506, 14.672119], [9.155021, 4.899626, 14.165333], [-5.258671, 9.43693, 21.175958], [7.844157, 7.923933, 20.669461], [7.844116, 7.924051, 18.938632], [-3.620796, 9.247973, 17.670873], [7.843813, 7.923539, 16.403511], [7.844046, 7.923089, 14.672476], [-5.258943, 9.435203, 14.164721]]}}, "run_times": ["r²SCAN+rVV10 relaxation of a free sheet in VASP, on 5×5 k-points (12 atoms): 1,678 s on 16 vCPUs (AMD EPYC).", "r²SCAN and HSE06 bands of a free sheet in VASP, on 6×6 k-points (12 atoms): 240 s on 60 vCPUs (AMD EPYC).", "r²SCAN bands of a free sheet with spin–orbit coupling in VASP, on 6×6 k-points (12 atoms): 184 s on 60 vCPUs (Intel Xeon).", "r²SCAN+rVV10 relaxation of a free sheet in VASP, on 11×11 k-points (7 atoms): 219 s on 16 vCPUs (AMD EPYC).", "r²SCAN and HSE06 bands of a free sheet in VASP, on 18×18 k-points (7 atoms): 476 s on 16 vCPUs (Intel Xeon).", "r²SCAN bands of a free sheet with spin–orbit coupling in VASP, on 36×36 k-points (7 atoms): 925 s on 16 vCPUs (AMD EPYC).", "r²SCAN+rVV10 search for the stack's spacing in VASP, on 2×2 k-points (169 atoms): 6,195 s on 60 vCPUs (AMD EPYC).", "r²SCAN+rVV10 relaxation of the stack in VASP, on 2×2 k-points, 2 runs (169 atoms): 3,278 to 5,354 s each on 60 vCPUs (AMD EPYC).", "r²SCAN+rVV10 energy and dipole of the stack in VASP, on 2×2 k-points (169 atoms): 4,988 s on 60 vCPUs (AMD EPYC).", "r²SCAN+rVV10 energy and dipole of the stack's lower sheet in VASP, on 2×2 k-points (36 atoms): 1,073 s on 60 vCPUs (AMD EPYC).", "r²SCAN+rVV10 energy and dipole of the stack's upper sheet in VASP, on 2×2 k-points (133 atoms): 1,892 s on 60 vCPUs (AMD EPYC)."]}